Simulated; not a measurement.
{"formula": "V5Ge3", "space_group": "I4/mcm", "property": "relaxed structure and ground state", "method": {"name": "r²SCAN+D3", "program": "dft", "in_general": "The crystal is relaxed with density functional theory in a plane-wave PAW code, using r²SCAN+D3, with spin. That is r²SCAN, a meta-GGA functional, with the D3(BJ) correction for dispersion forces. DFT starts from a learned potential's guess (PET-MAD or PET-OMat) where that lies near the starting structure, and from the starting structure too where the guess goes far. A few collinear magnetic orders are tried wherever a moment survives, and the relaxation keeps the starting symmetry unless such an order lowers it. All this is at 0 K, for perfectly ordered crystals, without zero-point energy, spin–orbit coupling or a Hubbard U. D3 adds an attraction between pairs of atoms, whose strength goes by their elements and their numbers of neighbours. It is used with Becke–Johnson damping and without its three-body term. D4 has one, but its pair terms differ too, since they depend on charges and have other fitted numbers. In the binding between layers, chains or molecules, that difference outweighed the triples in about half of 38 crystals that we compared. For some elements the pairs' strength can change abruptly with the number of neighbours, which put steps of up to 75 meV per atom in the energies of their measured crystals as we scaled the cells. Such steps turned up with Cr, Mn, Fe, Co, Ni, Ge, Mo, Tc, Ru, Pd, In, Sn, W, Re, Tl and Pb, though seldom with some of them.", "caveats": ["In our tests, without D3, r²SCAN made most magnetic metals' net moments too large, a few by over half. A weak moment can be several times too large, and even a large one may not be real."]}, "notes": ["In our tests, without D3, r²SCAN made most magnetic metals' net moments too large, a few by over half. A weak moment can be several times too large, and even a large one may not be real.", "The dispersion term of r²SCAN+D3 can change abruptly with an atom's number of neighbours. As we scaled measured crystals' cells, this put steps of up to 5 meV per atom in the energies of some with Ge. We didn't check this crystal or its elements' references for such a step. One could make its cell and energy wrong."], "structure": {"cell": {"a": 9.514, "c": 4.785}, "sites": [["V", "4b", 0, 0.5, 0.25], ["V", "16k", 0.076, 0.2281, 0], ["Ge", "4a", 0, 0, 0.25], ["Ge", "8h", 0.1654, 0.6654, 0]], "relaxed_in": "r²SCAN+D3", "starting_structure": "a calculated one from the Materials Project", "before_relaxation": {"space_group": "I4/mcm", "cell": {"a": 9.576, "c": 4.853}, "sites": [["V", "4b", 0, 0.5, 0.25], ["V", "16k", 0.0749, 0.2286, 0], ["Ge", "4a", 0, 0, 0.25], ["Ge", "8h", 0.1664, 0.6664, 0]]}}, "values": {"volume_Å3_per_atom": 13.54, "density_g_per_cm3": 7.25, "formation_energy_eV_per_atom": -0.445, "band_gap_eV": 0.0, "magnetic_order": "antiferromagnetic", "net_spin_moment_μB_per_formula_unit": 0.0, "largest_atomic_spin_moment_μB": 0.89}, "notes_on_the_results": {"notes": ["Relaxed V₅Ge₃: space group I4/mcm, 16 atoms in the primitive cell, 13.54 Å³ per atom, 7.25 g/cm³", "Neighbours: V1 has 10 V (2 at 2.39 and 8 at 2.94 Å) and 4 Ge at 2.53 Å. V2 has 6 Ge at 2.51 to 2.73 Å and 9 V at 2.64 to 3.24 Å. Ge1 has 2 Ge at 2.39 Å and 8 V at 2.58 Å. Ge2 has 10 V (2 at 2.51, 4 at 2.53 and 4 at 2.73 Å).", "Formation energy: −0.445 eV per atom, from bcc V (space group Im-3m) and Ge (space group Fd-3m).", "Magnetism: antiferromagnetic, with no net moment. Spins are opposed in all of the V2–V2 pairs at 2.64 Å and in all at 2.80 Å. The moments within atomic spheres, whose radii are about 0.4 of each atom's shortest bond and so grow with it, are V2 ±0.89 μB. DFT often gives a metal weak moments that the real one lacks, so these may not be real.", "This is the lowest state found from ten collinear starts. On the structure relaxed from parallel spins, rougher runs with fewer k-points give the states these energies in meV per magnetic atom, by the share of V2–V2 pairs that are opposed: this order (all at 2.63 Å), −9.2; no moments, 0. With each relaxed and with the full k-points, this state lies 11.8 meV per magnetic atom below the state without moments. The atoms that count as magnetic here are 4/5 of the V.", "Band gap (r²SCAN+D3): none, so it is a metal. The density of states at the Fermi level, averaged over about 0.1 eV, is 0.34 per eV per atom."]}, "run_times": {"this_calculation": ["r²SCAN+D3 single point, 5 runs (16 atoms): from 9 s (160 k-points, light settings) to 22 s (160 k-points, spin-polarised, light settings) on 4 vCPUs (AMD EPYC), summing to 77 s.", "r²SCAN+D3 single point, 8 runs: from 7 s (16 atoms, 160 k-points, spin-polarised, light settings) to 70 s (16 atoms, 648 k-points, spin-polarised) on 16 vCPUs, summing to 3.2 min.", "r²SCAN+D3 relaxation, 3 runs (16 atoms): from 8 s (160 k-points, 6 steps) to 33 s (180 k-points, spin-polarised, 7 steps) on 16 vCPUs (AMD EPYC), summing to 59 s.", "r²SCAN+D3 single point with band energies (16 atoms, 648 k-points, bands at 166 k-points, spin-polarised): 58 s on 16 vCPUs (AMD EPYC).", "s-dftd3, D3 dispersion energies at several volumes (16 atoms): 1 s on 4 vCPUs (Intel Xeon).", "Together these used 88 vCPU-minutes."]}}